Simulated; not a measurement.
{"material": "amorphous Al₁O₀.₃₃N₀.₇₈ on InAs", "family": "amorphous insulators on silicon, germanium and other cubic channels", "design": {"channel": "InAs", "host": "Al", "guest": null, "share": 0.2, "nitrogen": 0.7}, "what": "one periodic stack of amorphous Al₁O₀.₃₃N₀.₇₈ and InAs(001), with two interfaces", "formula": "Al99In48As40N83O36", "method": "A stack is periodic, with two abrupt interfaces on InAs(001), and has no native oxide, interlayer, hydrogen or fixed charge. Both of the channel's faces end in In. The insulator has just enough extra anions to take the electrons of the faces' cut bonds. The insulator was melted and quenched between the faces by the learned potential PET-MAD, with every mass set to 25 u, under restraints that keep the channel whole, its back bonds free of anions, the anions apart and the film unpolarised. Then r²SCAN relaxed it for up to about eight steps at one k-point, with the channel's inner planes held, and lined up the two sides by the potentials at their atoms. The insulator's edges are medians over 6 cells of the glass alone, which PET-MAD quenched and r²SCAN relaxed. They are from PBE0 with 1/ε∞ of exact exchange, in one snapshot of PET-MAD's zero-point and 300 K vibrations. The channel's edges are HSE06's at r²SCAN's lattice, with the valence edge raised as spin–orbit coupling raises r²SCAN's. The code is our DFT code, but for the channel's lattice and spin–orbit shift and the glass's ε∞, which are VASP's.", "check_against_measurements": {"summary": "This method failed its check, against internal photoemission from one group on 12 channels and photoemission from seven groups on silicon. Between channels, a change in the insulator's conduction edge over the channel's valence edge was 0.68 eV off (root mean square), where 0.5 was allowed and predicting no change gives 0.70. A change of insulator was 0.69 eV off for electrons, against 0.64, and 0.87 for holes, against 0.92. Without silica, both were about twice as far off as predicting no change. Against internal photoemission, the conduction edges of insulators other than silica lay 0.5 eV too low on silicon, on average, and 0.5 eV too high on germanium. Barriers for holes were 0.7 eV too high on average, and Al₂O₃'s and HfO₂'s on silicon 0.9 to 2.3 eV too high. Nine of the alloy channels weren't compared, SiGe among them. The channel's gap, which the barrier for electrons subtracts, is unchecked, as are the density, the permittivity and the bonds.", "properties": {}}, "caveats": ["The potential feels no long-range field, and it sets where the ions near the interface end up, and so the interface's dipole. Melting eight pairs again in r²SCAN moved their mean barriers by up to 0.7 eV, and the standard errors leave that out.", "A stack has a gap if r²SCAN gives it over 0.3 eV at its one k-point. The others are averaged in, and the mean is unsound if they are the majority.", "By our own rule, a cell is partly crystallised if its cations' strongest Bragg peak is over half a perfect crystal's. Glassy ones have 0.15 to 0.4 of it, and some lie between.", "The hybrid's gaps of these glasses can miss those of real films by about 2 eV either way. Silica's is 9.9 eV against a measured 8.9 (Afanas'ev and Stesmans, 2000)."], "this_stack": {"electron_barrier_ev": 2.724, "hole_barrier_ev": 1.403, "r2scan_gap_at_one_k_point_ev": 0.699}, "mean_of_all_stacks": {"electron_barrier_ev": 2.73, "hole_barrier_ev": 1.398, "percent_with_a_gap": 70.0}, "partly_crystallised": false, "strongest_bragg_peak_of_the_cations": 0.129, "mean_atom_of_the_channel_faces": {"bonds_to_insulator_anions": 1.812, "bonds_to_insulator_cations": 0.438, "bonds_along_the_face": 0.0, "share_with_under_four_bonds": 0.312}, "largest_force_left_ev_angstrom": 0.074, "quench_ps": 13.8, "structure_from_learned_potential": {"lattice_angstrom": [[12.219, 0.0, 0.0], [0.0, 12.219, 0.0], [0.0, 0.0, 34.686]], "sites_fractional": [["In", 0.9948, 0.0752, 0.4397], ["In", 0.2466, 0.2185, 0.4441], ["In", 0.9941, 0.4773, 0.4409], ["In", 0.2759, 0.8133, 0.448], ["In", 0.5287, 0.0318, 0.4476], ["In", 0.7279, 0.2695, 0.448], ["In", 0.4939, 0.5055, 0.4367], ["In", 0.7646, 0.7509, 0.425], ["As", 0.1396, 0.3716, 0.3992], ["As", 0.3884, 0.1275, 0.3955], ["As", 0.1228, 0.9037, 0.4019], ["As", 0.3682, 0.6477, 0.4022], ["As", 0.6269, 0.3887, 0.3947], ["As", 0.8544, 0.1575, 0.3946], ["As", 0.6243, 0.8875, 0.3971], ["As", 0.8963, 0.6181, 0.3925], ["In", 0.0064, 0.2584, 0.352], ["In", 0.2559, 0.0036, 0.3528], ["In", 0.0173, 0.7645, 0.3532], ["In", 0.2527, 0.507, 0.3539], ["In", 0.5043, 0.2563, 0.3516], ["In", 0.7541, 0.0062, 0.3518], ["In", 0.5003, 0.7545, 0.3529], ["In", 0.756, 0.5033, 0.3503], ["As", 0.125, 0.125, 0.3082], ["As", 0.375, 0.375, 0.3082], ["As", 0.125, 0.625, 0.3082], ["As", 0.375, 0.875, 0.3082], ["As", 0.625, 0.125, 0.3082], ["As", 0.875, 0.375, 0.3082], ["As", 0.625, 0.625, 0.3082], ["As", 0.875, 0.875, 0.3082], ["In", 0.0, 0.0, 0.2642], ["In", 0.25, 0.25, 0.2642], ["In", 0.0, 0.5, 0.2642], ["In", 0.25, 0.75, 0.2642], ["In", 0.5, 0.0, 0.2642], ["In", 0.75, 0.25, 0.2642], ["In", 0.5, 0.5, 0.2642], ["In", 0.75, 0.75, 0.2642], ["As", 0.125, 0.375, 0.2202], ["As", 0.375, 0.125, 0.2202], ["As", 0.125, 0.875, 0.2202], ["As", 0.375, 0.625, 0.2202], ["As", 0.625, 0.375, 0.2202], ["As", 0.875, 0.125, 0.2202], ["As", 0.625, 0.875, 0.2202], ["As", 0.875, 0.625, 0.2202], ["In", 0.0, 0.25, 0.1761], ["In", 0.25, 0.0, 0.1761], ["In", 0.0, 0.75, 0.1761], ["In", 0.25, 0.5, 0.1761], ["In", 0.5, 0.25, 0.1761], ["In", 0.75, 0.0, 0.1761], ["In", 0.5, 0.75, 0.1761], ["In", 0.75, 0.5, 0.1761], ["As", 0.125, 0.125, 0.1321], ["As", 0.375, 0.375, 0.1321], ["As", 0.125, 0.625, 0.1321], ["As", 0.375, 0.875, 0.1321], ["As", 0.625, 0.125, 0.1321], ["As", 0.875, 0.375, 0.1321], ["As", 0.625, 0.625, 0.1321], ["As", 0.875, 0.875, 0.1321], ["In", 0.0051, 0.9932, 0.0901], ["In", 0.253, 0.2508, 0.0871], ["In", 0.9922, 0.509, 0.0893], ["In", 0.2559, 0.7444, 0.0876], ["In", 0.4882, 0.0115, 0.0893], ["In", 0.7469, 0.2562, 0.0894], ["In", 0.4942, 0.5066, 0.0866], ["In", 0.7414, 0.7612, 0.0882], ["As", 0.1243, 0.3842, 0.0454], ["As", 0.3909, 0.146, 0.0378], ["As", 0.1304, 0.8739, 0.0455], ["As", 0.3617, 0.6122, 0.0371], ["As", 0.6353, 0.3888, 0.0421], ["As", 0.8784, 0.126, 0.0498], ["As", 0.6072, 0.887, 0.0465], ["As", 0.8854, 0.6516, 0.0462], ["In", 0.0103, 0.2411, 0.0081], ["In", 0.2633, 0.9995, 0.0063], ["In", 0.0459, 0.7244, 0.9976], ["In", 0.2121, 0.4888, 0.9867], ["In", 0.5524, 0.255, 0.9899], ["In", 0.739, 0.0223, 0.0071], ["In", 0.5004, 0.7425, 0.0027], ["In", 0.7842, 0.508, 0.0055], ["O", 0.9138, 0.2377, 0.9459], ["N", 0.8672, 0.2426, 0.8406], ["Al", 0.2887, 0.5681, 0.7454], ["O", 0.3215, 0.1597, 0.9197], ["N", 0.2603, 0.9429, 0.9517], ["Al", 0.147, 0.0709, 0.8554], ["Al", 0.6099, 0.0219, 0.8886], ["Al", 0.1653, 0.8526, 0.5368], ["O", 0.0869, 0.0657, 0.6918], ["Al", 0.5837, 0.9245, 0.6448], ["N", 0.8257, 0.4657, 0.8312], ["Al", 0.8186, 0.553, 0.6556], ["N", 0.7192, 0.2381, 0.6773], ["Al", 0.886, 0.3619, 0.7942], ["Al", 0.9373, 0.9545, 0.7941], ["Al", 0.8666, 0.8974, 0.5039], ["Al", 0.4029, 0.2152, 0.6821], ["N", 0.4278, 0.4934, 0.7324], ["Al", 0.884, 0.7534, 0.7255], ["O", 0.3603, 0.959, 0.8723], ["N", 0.2089, 0.437, 0.7615], ["N", 0.854, 0.5146, 0.953], ["Al", 0.3464, 0.0245, 0.5062], ["N", 0.2986, 0.1861, 0.602], ["N", 0.8137, 0.0335, 0.8049], ["O", 0.6298, 0.2042, 0.7931], ["N", 0.7986, 0.8963, 0.9763], ["N", 0.3446, 0.4208, 0.6022], ["N", 0.5562, 0.9513, 0.8458], ["N", 0.1178, 0.8221, 0.5865], ["N", 0.4752, 0.0451, 0.5309], ["N", 0.321, 0.587, 0.8044], ["N", 0.8938, 0.7893, 0.6206], ["N", 0.2565, 0.3799, 0.8526], ["N", 0.7259, 0.9474, 0.5201], ["Al", 0.3061, 0.4343, 0.8053], ["Al", 0.1776, 0.0686, 0.7809], ["Al", 0.3964, 0.704, 0.5307], ["N", 0.6645, 0.5629, 0.8975], ["Al", 0.4504, 0.6652, 0.8161], ["Al", 0.8952, 0.3912, 0.9261], ["Al", 0.5675, 0.5443, 0.7487], ["O", 0.1901, 0.7837, 0.8135], ["Al", 0.7007, 0.7179, 0.7914], ["Al", 0.1249, 0.9141, 0.9291], ["Al", 0.1945, 0.0947, 0.5768], ["Al", 0.167, 0.6851, 0.6], ["O", 0.3527, 0.5638, 0.5185], ["Al", 0.1947, 0.3307, 0.7225], ["Al", 0.4163, 0.2832, 0.5918], ["N", 0.4993, 0.4216, 0.4862], ["N", 0.7568, 0.3368, 0.911], ["Al", 0.5385, 0.032, 0.5757], ["N", 0.9525, 0.7949, 0.5314], ["Al", 0.3741, 0.405, 0.5173], ["N", 0.0132, 0.4113, 0.8885], ["Al", 0.4203, 0.7994, 0.6223], ["N", 0.8841, 0.249, 0.6061], ["O", 0.6125, 0.6381, 0.7137], ["Al", 0.2913, 0.8258, 0.7749], ["Al", 0.9873, 0.7232, 0.6558], ["O", 0.0963, 0.5597, 0.486], ["Al", 0.8624, 0.7537, 0.863], ["O", 0.0309, 0.3427, 0.8097], ["Al", 0.3651, 0.1759, 0.7675], ["N", 0.7801, 0.7666, 0.4821], ["N", 0.2299, 0.3689, 0.5272], ["Al", 0.7357, 0.3383, 0.7177], ["Al", 0.5841, 0.405, 0.531], ["Al", 0.1038, 0.2844, 0.5227], ["N", 0.7438, 0.0877, 0.8946], ["Al", 0.8086, 0.3298, 0.6452], ["Al", 0.5418, 0.6441, 0.9127], ["N", 0.2614, 0.7258, 0.7342], ["Al", 0.361, 0.0094, 0.9208], ["N", 0.0347, 0.7965, 0.9407], ["N", 0.2988, 0.3276, 0.6803], ["O", 0.8913, 0.5591, 0.5195], ["O", 0.7001, 0.8824, 0.6178], ["Al", 0.4897, 0.1875, 0.5117], ["N", 0.4755, 0.3035, 0.545], ["O", 0.8259, 0.1622, 0.5392], ["N", 0.4489, 0.7062, 0.8716], ["Al", 0.9055, 0.8775, 0.9402], ["N", 0.6417, 0.8422, 0.7653], ["Al", 0.7397, 0.0934, 0.6869], ["Al", 0.4434, 0.8498, 0.8556], ["N", 0.8548, 0.0165, 0.6699], ["Al", 0.5347, 0.9164, 0.7931], ["Al", 0.7046, 0.0896, 0.5262], ["O", 0.6792, 0.3379, 0.6141], ["Al", 0.2028, 0.2375, 0.9269], ["O", 0.8131, 0.28, 0.7589], ["Al", 0.8055, 0.6171, 0.9164], ["N", 0.8198, 0.4294, 0.6884], ["O", 0.9901, 0.0028, 0.9381], ["Al", 0.7138, 0.4713, 0.5909], ["N", 0.0959, 0.1871, 0.8872], ["Al", 0.214, 0.6074, 0.5116], ["Al", 0.4197, 0.057, 0.836], ["Al", 0.9696, 0.6975, 0.7924], ["Al", 0.9763, 0.977, 0.696], ["Al", 0.1899, 0.6416, 0.8291], ["Al", 0.1289, 0.8198, 0.7277], ["Al", 0.4812, 0.3565, 0.7479], ["Al", 0.6852, 0.5436, 0.8403], ["O", 0.6161, 0.0565, 0.6603], ["N", 0.1538, 0.583, 0.5608], ["O", 0.7475, 0.6942, 0.8385], ["N", 0.1905, 0.6102, 0.8838], ["N", 0.1062, 0.5965, 0.9644], ["N", 0.5328, 0.7921, 0.6668], ["O", 0.0714, 0.4188, 0.6968], ["Al", 0.9564, 0.5214, 0.8535], ["O", 0.3812, 0.9391, 0.4663], ["Al", 0.7515, 0.2537, 0.5735], ["O", 0.6221, 0.4061, 0.7428], ["Al", 0.5848, 0.6576, 0.5596], ["O", 0.4821, 0.237, 0.6382], ["Al", 0.0635, 0.6585, 0.9176], ["Al", 0.3352, 0.6326, 0.8958], ["N", 0.2134, 0.9431, 0.7485], ["Al", 0.8444, 0.6934, 0.5233], ["Al", 0.668, 0.8126, 0.5156], ["N", 0.5796, 0.7419, 0.9513], ["N", 0.4446, 0.691, 0.5841], ["N", 0.5086, 0.0528, 0.9262], ["Al", 0.6213, 0.7845, 0.7146], ["Al", 0.7647, 0.197, 0.9308], ["N", 0.4725, 0.2188, 0.7277], ["N", 0.1211, 0.3942, 0.6159], ["O", 0.4763, 0.5428, 0.6517], ["Al", 0.0935, 0.8763, 0.8363], ["N", 0.0715, 0.8421, 0.6769], ["N", 0.258, 0.7562, 0.5097], ["N", 0.4117, 0.3168, 0.7954], ["N", 0.5088, 0.3257, 0.9326], ["N", 0.2246, 0.1812, 0.7442], ["N", 0.4588, 0.9545, 0.6135], ["Al", 0.58, 0.6412, 0.6627], ["Al", 0.7034, 0.8195, 0.9475], ["N", 0.8608, 0.4707, 0.6122], ["Al", 0.7617, 0.932, 0.7454], ["O", 0.1188, 0.1813, 0.965], ["N", 0.8023, 0.7854, 0.9108], ["Al", 0.9432, 0.4873, 0.7103], ["Al", 0.2698, 0.698, 0.6827], ["Al", 0.031, 0.5311, 0.5318], ["Al", 0.3271, 0.2527, 0.8412], ["O", 0.0286, 0.7322, 0.7479], ["Al", 0.217, 0.0607, 0.7097], ["Al", 0.8165, 0.1048, 0.8499], ["N", 0.0669, 0.0186, 0.8113], ["Al", 0.085, 0.0702, 0.5114], ["N", 0.4575, 0.051, 0.7814], ["Al", 0.9313, 0.1325, 0.5756], ["N", 0.6443, 0.1374, 0.5823], ["O", 0.5346, 0.737, 0.516], ["N", 0.589, 0.6067, 0.7976], ["Al", 0.6239, 0.1994, 0.6352], ["N", 0.2767, 0.7689, 0.6368], ["Al", 0.3452, 0.0542, 0.6281], ["Al", 0.8577, 0.4114, 0.517], ["N", 0.4212, 0.5575, 0.9284], ["Al", 0.0117, 0.2853, 0.8567], ["O", 0.9216, 0.9877, 0.5886], ["N", 0.5727, 0.512, 0.5697], ["Al", 0.7672, 0.3446, 0.8574], ["N", 0.106, 0.1871, 0.4768], ["N", 0.9954, 0.3851, 0.5405], ["N", 0.0712, 0.1574, 0.5563], ["O", 0.2129, 0.0018, 0.6177], ["N", 0.9743, 0.992, 0.4904], ["Al", 0.7628, 0.1508, 0.7769], ["N", 0.4625, 0.1935, 0.858], ["N", 0.913, 0.6333, 0.6894], ["O", 0.9475, 0.4589, 0.7593], ["N", 0.7212, 0.7167, 0.5562], ["O", 0.3607, 0.1649, 0.4868], ["Al", 0.1705, 0.4481, 0.8899], ["Al", 0.2113, 0.4437, 0.5736], ["Al", 0.5445, 0.2817, 0.8256], ["N", 0.4215, 0.814, 0.8018], ["Al", 0.4482, 0.5338, 0.6003], ["O", 0.0851, 0.6262, 0.6369], ["O", 0.7581, 0.8204, 0.7049], ["Al", 0.6244, 0.4112, 0.9043], ["Al", 0.8367, 0.9355, 0.6285], ["Al", 0.9696, 0.8457, 0.579], ["N", 0.9537, 0.8188, 0.826], ["O", 0.3359, 0.0828, 0.6781], ["N", 0.9157, 0.9152, 0.7427], ["Al", 0.4661, 0.1906, 0.9105], ["N", 0.2707, 0.1206, 0.8228], ["N", 0.7314, 0.3796, 0.5416], ["O", 0.8323, 0.6919, 0.7693], ["N", 0.6197, 0.3881, 0.8502], ["Al", 0.3886, 0.4175, 0.9289], ["N", 0.053, 0.5825, 0.8148], ["Al", 0.0164, 0.1395, 0.9301], ["Al", 0.1642, 0.8761, 0.6344], ["O", 0.8614, 0.3814, 0.4669], ["N", 0.1393, 0.9394, 0.8793], ["Al", 0.2427, 0.3125, 0.63], ["Al", 0.7534, 0.743, 0.6077], ["Al", 0.131, 0.4965, 0.658], ["Al", 0.9715, 0.3738, 0.5952], ["N", 0.2133, 0.9971, 0.5313], ["N", 0.2523, 0.5536, 0.6835], ["N", 0.6976, 0.0684, 0.7372], ["N", 0.9351, 0.634, 0.8866], ["Al", 0.0758, 0.4609, 0.7838], ["N", 0.2428, 0.3833, 0.9349], ["O", 0.6966, 0.1691, 0.9751], ["N", 0.625, 0.1603, 0.4834], ["Al", 0.5652, 0.1235, 0.7536], ["Al", 0.3738, 0.4707, 0.6809], ["N", 0.6983, 0.6193, 0.6326]]}, "structure_after_r2scan": {"lattice_angstrom": [[12.219, 0.0, 0.0], [0.0, 12.219, 0.0], [0.0, 0.0, 34.686]], "sites_fractional": [["In", 0.9942, 0.0575, 0.4379], ["In", 0.2461, 0.1979, 0.4427], ["In", 0.9888, 0.463, 0.4404], ["In", 0.28, 0.7939, 0.4471], ["In", 0.5695, 0.9746, 0.4675], ["In", 0.7233, 0.2529, 0.4484], ["In", 0.4951, 0.4889, 0.4374], ["In", 0.761, 0.7334, 0.4227], ["As", 0.1394, 0.3617, 0.4001], ["As", 0.3953, 0.107, 0.3981], ["As", 0.1278, 0.8945, 0.4017], ["As", 0.3703, 0.6335, 0.4021], ["As", 0.6263, 0.3749, 0.3942], ["As", 0.8544, 0.1496, 0.3945], ["As", 0.6241, 0.8791, 0.3988], ["As", 0.8992, 0.607, 0.391], ["In", 0.0042, 0.2552, 0.3525], ["In", 0.2574, 0.0055, 0.3535], ["In", 0.0162, 0.7626, 0.3537], ["In", 0.2479, 0.5001, 0.3543], ["In", 0.4923, 0.245, 0.353], ["In", 0.7509, 0.0024, 0.3525], ["In", 0.4971, 0.75, 0.3536], ["In", 0.7509, 0.4975, 0.3507], ["As", 0.125, 0.125, 0.3082], ["As", 0.375, 0.375, 0.3082], ["As", 0.125, 0.625, 0.3082], ["As", 0.375, 0.875, 0.3082], ["As", 0.625, 0.125, 0.3082], ["As", 0.875, 0.375, 0.3082], ["As", 0.625, 0.625, 0.3082], ["As", 0.875, 0.875, 0.3082], ["In", 0.0, 0.0, 0.2642], ["In", 0.25, 0.25, 0.2642], ["In", 0.0, 0.5, 0.2642], ["In", 0.25, 0.75, 0.2642], ["In", 0.5, 0.0, 0.2642], ["In", 0.75, 0.25, 0.2642], ["In", 0.5, 0.5, 0.2642], ["In", 0.75, 0.75, 0.2642], ["As", 0.125, 0.375, 0.2202], ["As", 0.375, 0.125, 0.2202], ["As", 0.125, 0.875, 0.2202], ["As", 0.375, 0.625, 0.2202], ["As", 0.625, 0.375, 0.2202], ["As", 0.875, 0.125, 0.2202], ["As", 0.625, 0.875, 0.2202], ["As", 0.875, 0.625, 0.2202], ["In", 0.0, 0.25, 0.1761], ["In", 0.25, 0.0, 0.1761], ["In", 0.0, 0.75, 0.1761], ["In", 0.25, 0.5, 0.1761], ["In", 0.5, 0.25, 0.1761], ["In", 0.75, 0.0, 0.1761], ["In", 0.5, 0.75, 0.1761], ["In", 0.75, 0.5, 0.1761], ["As", 0.125, 0.125, 0.1321], ["As", 0.375, 0.375, 0.1321], ["As", 0.125, 0.625, 0.1321], ["As", 0.375, 0.875, 0.1321], ["As", 0.625, 0.125, 0.1321], ["As", 0.875, 0.375, 0.1321], ["As", 0.625, 0.625, 0.1321], ["As", 0.875, 0.875, 0.1321], ["In", 0.0052, 0.9922, 0.0896], ["In", 0.256, 0.246, 0.0866], ["In", 0.9945, 0.5052, 0.0882], ["In", 0.2571, 0.7426, 0.087], ["In", 0.4902, 0.008, 0.0884], ["In", 0.7481, 0.2537, 0.0884], ["In", 0.4954, 0.5039, 0.0858], ["In", 0.7432, 0.7577, 0.0876], ["As", 0.1206, 0.3703, 0.0445], ["As", 0.3865, 0.1356, 0.0363], ["As", 0.124, 0.8647, 0.0448], ["As", 0.3553, 0.6023, 0.0373], ["As", 0.6294, 0.3783, 0.0404], ["As", 0.8711, 0.115, 0.0484], ["As", 0.6024, 0.8749, 0.0458], ["As", 0.882, 0.6426, 0.0445], ["In", 0.007, 0.2246, 0.0068], ["In", 0.2554, 0.9887, 0.0043], ["In", 0.0442, 0.7084, 0.9965], ["In", 0.2066, 0.4663, 0.9841], ["In", 0.5476, 0.2366, 0.989], ["In", 0.7348, 0.003, 0.0054], ["In", 0.494, 0.7289, 0.0016], ["In", 0.7799, 0.4954, 0.0042], ["O", 0.9086, 0.2133, 0.9448], ["N", 0.8613, 0.2155, 0.8395], ["Al", 0.2837, 0.5405, 0.7445], ["O", 0.3158, 0.1339, 0.918], ["N", 0.2538, 0.92, 0.9513], ["Al", 0.1417, 0.0438, 0.8544], ["Al", 0.6042, 0.995, 0.8878], ["Al", 0.1755, 0.8301, 0.537], ["O", 0.0846, 0.0356, 0.6899], ["Al", 0.5818, 0.8978, 0.6426], ["N", 0.8203, 0.4383, 0.8298], ["Al", 0.816, 0.5259, 0.6544], ["N", 0.7168, 0.2108, 0.6762], ["Al", 0.8811, 0.333, 0.7932], ["Al", 0.9322, 0.9271, 0.7931], ["Al", 0.8625, 0.8718, 0.4998], ["Al", 0.3998, 0.1874, 0.6812], ["N", 0.4231, 0.4657, 0.7317], ["Al", 0.8801, 0.726, 0.7244], ["O", 0.3553, 0.9311, 0.8715], ["N", 0.2039, 0.409, 0.7603], ["N", 0.852, 0.4915, 0.9519], ["Al", 0.346, 0.0041, 0.5028], ["N", 0.2978, 0.1592, 0.6005], ["N", 0.8093, 0.0064, 0.8041], ["O", 0.6253, 0.176, 0.7921], ["N", 0.7914, 0.8756, 0.9745], ["N", 0.3417, 0.3934, 0.6005], ["N", 0.5509, 0.9235, 0.845], ["N", 0.1156, 0.7956, 0.5844], ["N", 0.4801, 0.0191, 0.5265], ["N", 0.3152, 0.5589, 0.8032], ["N", 0.8919, 0.7622, 0.619], ["N", 0.2536, 0.3525, 0.852], ["N", 0.7074, 0.9251, 0.5112], ["Al", 0.3009, 0.4062, 0.8043], ["Al", 0.1741, 0.0399, 0.7802], ["Al", 0.3952, 0.6755, 0.5295], ["N", 0.658, 0.5366, 0.8966], ["Al", 0.4445, 0.6375, 0.815], ["Al", 0.8889, 0.3661, 0.925], ["Al", 0.5629, 0.5168, 0.7475], ["O", 0.1845, 0.7561, 0.8125], ["Al", 0.6956, 0.6902, 0.7902], ["Al", 0.1183, 0.8902, 0.9281], ["Al", 0.194, 0.0697, 0.575], ["Al", 0.1647, 0.6584, 0.5988], ["O", 0.35, 0.5372, 0.5168], ["Al", 0.1915, 0.3018, 0.7215], ["Al", 0.4147, 0.2571, 0.5907], ["N", 0.498, 0.3957, 0.4852], ["N", 0.7514, 0.3122, 0.9097], ["Al", 0.5329, 0.0091, 0.5738], ["N", 0.9414, 0.7738, 0.5298], ["Al", 0.3716, 0.3794, 0.5162], ["N", 0.0075, 0.3848, 0.8874], ["Al", 0.4175, 0.7713, 0.6215], ["N", 0.8841, 0.2226, 0.6057], ["O", 0.607, 0.6106, 0.7122], ["Al", 0.2864, 0.7978, 0.7741], ["Al", 0.9842, 0.6954, 0.6545], ["O", 0.0932, 0.5379, 0.4853], ["Al", 0.8563, 0.7277, 0.8618], ["O", 0.026, 0.3144, 0.8089], ["Al", 0.3605, 0.1476, 0.7672], ["N", 0.7747, 0.7369, 0.4804], ["N", 0.2273, 0.3436, 0.5254], ["Al", 0.7321, 0.3105, 0.7168], ["Al", 0.5824, 0.3779, 0.5304], ["Al", 0.1018, 0.2586, 0.5211], ["N", 0.7383, 0.0614, 0.8939], ["Al", 0.8069, 0.303, 0.6447], ["Al", 0.5355, 0.6179, 0.9121], ["N", 0.2568, 0.6977, 0.733], ["Al", 0.3553, 0.9831, 0.9196], ["N", 0.0277, 0.7726, 0.9392], ["N", 0.2959, 0.3003, 0.6792], ["O", 0.8901, 0.535, 0.52], ["O", 0.6983, 0.8553, 0.6157], ["Al", 0.4892, 0.1675, 0.5084], ["N", 0.4725, 0.2774, 0.5438], ["O", 0.8275, 0.1336, 0.5396], ["N", 0.4424, 0.6778, 0.8707], ["Al", 0.8991, 0.8541, 0.9388], ["N", 0.6366, 0.8146, 0.764], ["Al", 0.7365, 0.0661, 0.686], ["Al", 0.4381, 0.8219, 0.8548], ["N", 0.8517, 0.9901, 0.6685], ["Al", 0.5293, 0.8886, 0.7922], ["Al", 0.7043, 0.0687, 0.5276], ["O", 0.6788, 0.3089, 0.6128], ["Al", 0.1975, 0.2114, 0.9254], ["O", 0.8093, 0.2511, 0.7576], ["Al", 0.7993, 0.5923, 0.9153], ["N", 0.8152, 0.4028, 0.6873], ["O", 0.9852, 0.9784, 0.9376], ["Al", 0.7114, 0.4448, 0.5905], ["N", 0.0899, 0.1602, 0.8863], ["Al", 0.2119, 0.5833, 0.5105], ["Al", 0.416, 0.0287, 0.8352], ["Al", 0.9648, 0.6705, 0.7914], ["Al", 0.9721, 0.9498, 0.6951], ["Al", 0.1842, 0.6139, 0.8278], ["Al", 0.125, 0.792, 0.7268], ["Al", 0.477, 0.3287, 0.7472], ["Al", 0.6796, 0.5166, 0.8393], ["O", 0.6143, 0.0294, 0.6584], ["N", 0.1524, 0.557, 0.5596], ["O", 0.7421, 0.6668, 0.8373], ["N", 0.1837, 0.5828, 0.8827], ["N", 0.1029, 0.5783, 0.9639], ["N", 0.53, 0.7652, 0.6647], ["O", 0.0664, 0.3913, 0.6949], ["Al", 0.9503, 0.4946, 0.8522], ["O", 0.3879, 0.9131, 0.4657], ["Al", 0.7534, 0.2288, 0.5731], ["O", 0.6177, 0.3787, 0.7415], ["Al", 0.5818, 0.6298, 0.5592], ["O", 0.4801, 0.2093, 0.6371], ["Al", 0.0564, 0.6336, 0.9164], ["Al", 0.328, 0.6057, 0.8948], ["N", 0.2099, 0.9153, 0.7473], ["Al", 0.8407, 0.6681, 0.5223], ["Al", 0.6643, 0.7807, 0.514], ["N", 0.575, 0.7173, 0.9505], ["N", 0.442, 0.663, 0.5828], ["N", 0.5027, 0.026, 0.9253], ["Al", 0.6166, 0.7568, 0.7133], ["Al", 0.7593, 0.1728, 0.9297], ["N", 0.4684, 0.1911, 0.727], ["N", 0.1193, 0.3671, 0.6143], ["O", 0.4733, 0.5145, 0.6507], ["Al", 0.0881, 0.8491, 0.8354], ["N", 0.069, 0.8134, 0.6756], ["N", 0.2596, 0.7313, 0.5089], ["N", 0.4066, 0.289, 0.7944], ["N", 0.5032, 0.3004, 0.9311], ["N", 0.2204, 0.1529, 0.7433], ["N", 0.4557, 0.9281, 0.6111], ["Al", 0.5769, 0.6133, 0.6612], ["Al", 0.6979, 0.7964, 0.9462], ["N", 0.8584, 0.4439, 0.6112], ["Al", 0.7569, 0.9037, 0.7439], ["O", 0.114, 0.1578, 0.9643], ["N", 0.7963, 0.7597, 0.9099], ["Al", 0.939, 0.4595, 0.7094], ["Al", 0.2624, 0.6704, 0.6813], ["Al", 0.03, 0.5051, 0.5311], ["Al", 0.3236, 0.2248, 0.8405], ["O", 0.0239, 0.7052, 0.7468], ["Al", 0.2134, 0.0326, 0.709], ["Al", 0.811, 0.0776, 0.8491], ["N", 0.0626, 0.991, 0.8101], ["Al", 0.0817, 0.044, 0.5097], ["N", 0.453, 0.0229, 0.7804], ["Al", 0.9325, 0.106, 0.5757], ["N", 0.644, 0.109, 0.5804], ["O", 0.5322, 0.7081, 0.5145], ["N", 0.5836, 0.5793, 0.7963], ["Al", 0.6225, 0.1725, 0.6341], ["N", 0.2732, 0.7413, 0.6353], ["Al", 0.3419, 0.0273, 0.6271], ["Al", 0.8561, 0.3883, 0.5164], ["N", 0.4134, 0.5319, 0.9282], ["Al", 0.0052, 0.2579, 0.8559], ["O", 0.919, 0.9611, 0.5875], ["N", 0.5709, 0.4845, 0.5691], ["Al", 0.7615, 0.3179, 0.8561], ["N", 0.1048, 0.1623, 0.4753], ["N", 0.9935, 0.359, 0.5392], ["N", 0.0702, 0.1308, 0.5547], ["O", 0.2107, 0.9745, 0.6155], ["N", 0.9677, 0.97, 0.4878], ["Al", 0.7581, 0.1227, 0.776], ["N", 0.4591, 0.1656, 0.857], ["N", 0.9097, 0.606, 0.6882], ["O", 0.943, 0.4297, 0.7581], ["N", 0.7167, 0.692, 0.555], ["O", 0.3577, 0.1447, 0.4864], ["Al", 0.1646, 0.4214, 0.8883], ["Al", 0.2088, 0.4168, 0.572], ["Al", 0.54, 0.2543, 0.8246], ["N", 0.4164, 0.7864, 0.801], ["Al", 0.4454, 0.5058, 0.5995], ["O", 0.0825, 0.5994, 0.6355], ["O", 0.7534, 0.7912, 0.7038], ["Al", 0.6187, 0.3853, 0.9029], ["Al", 0.8346, 0.9084, 0.6273], ["Al", 0.9673, 0.8201, 0.577], ["N", 0.9484, 0.7919, 0.8249], ["O", 0.3323, 0.055, 0.6769], ["N", 0.9106, 0.8877, 0.7413], ["Al", 0.461, 0.1638, 0.9096], ["N", 0.2666, 0.093, 0.8218], ["N", 0.7302, 0.3527, 0.5406], ["O", 0.8274, 0.6647, 0.768], ["N", 0.6146, 0.3623, 0.8488], ["Al", 0.3824, 0.391, 0.9277], ["N", 0.0479, 0.5545, 0.8135], ["Al", 0.0105, 0.1147, 0.9296], ["Al", 0.1608, 0.8496, 0.633], ["O", 0.8586, 0.3656, 0.4659], ["N", 0.1337, 0.9125, 0.8783], ["Al", 0.2418, 0.287, 0.6287], ["Al", 0.7515, 0.7158, 0.6065], ["Al", 0.127, 0.4694, 0.6567], ["Al", 0.9698, 0.3474, 0.5943], ["N", 0.2143, 0.9743, 0.5292], ["N", 0.2484, 0.5257, 0.6821], ["N", 0.6928, 0.0402, 0.7361], ["N", 0.929, 0.6076, 0.8852], ["Al", 0.0705, 0.4322, 0.7828], ["N", 0.2363, 0.3577, 0.9336], ["O", 0.6905, 0.1501, 0.9742], ["N", 0.6298, 0.1437, 0.4851], ["Al", 0.5606, 0.0955, 0.7529], ["Al", 0.3704, 0.4437, 0.6806], ["N", 0.6954, 0.591, 0.6307]]}, "definitions": "The barrier for holes is the channel's valence edge less the insulator's, and that for electrons is the insulator's conduction edge less the channel's. By our own rule, the glass's valence edge passes over one filled level for every 20 anions, which in oxides usually puts it 0.2 to 0.7 eV under the highest, and with nitrogen can put it further. Its conduction edge passes over up to as many empty levels that are spread over fewer than ten atoms.", "run_times": ["r²SCAN and HSE06 on the channel's crystal in our DFT code (8 atoms): 52 s on 16 vCPUs (AMD EPYC).", "melt, quench and vibrations of the glass with PET-MAD, 6 runs (135 atoms): 2,981 to 3,969 s each on 4 vCPUs (AMD EPYC).", "r²SCAN relaxation of the glass in our DFT code, 6 runs (135 atoms): 101 to 313 s each on 16 vCPUs (AMD EPYC, Intel Xeon).", "levels of the glass in our DFT code, once with HSE06 and twice with dielectric-dependent PBE0, 6 runs (135 atoms): 125 to 267 s each on 16 vCPUs (AMD EPYC).", "melt and quench of the insulator on the channel with PET-MAD, 10 runs (306 atoms): 746 to 2,003 s each on 16 vCPUs (AMD EPYC, Intel Xeon).", "r²SCAN relaxation of the stack in our DFT code, 10 runs (306 atoms): 301 to 736 s each on 16 vCPUs (AMD EPYC, Intel Xeon)."]}